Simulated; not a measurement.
{"formula": "Ba2Ag3AuBi4", "space_group": "P-4m2", "property": "orbital make-up of the electronic states", "method": {"name": "r²SCAN+rVV10, with Löwdin's projections of the states", "program": "our DFT code", "known_error": "In our tests on 61 crystals, our DFT code and VASP agreed within 0.05 eV on a centre and 1 point on a share nine times in ten, but another choice of orbitals often changes a share by 10 to 60% of itself, and typically moves a centre by 0.1 eV, or by 0.3 for an early metal's d and 0.7 for a metal's p."}, "notes": ["Our DFT code projects the states on free atoms' orbitals, made orthogonal by Löwdin's method, and our own script averages over energy, so counts and shares are approximate.", "A shell's centre is the mean energy of the middle 80% of its filled states, over all its element's atoms, and its marks are the means around their 10% and 90% points. Its count includes its share of the bonds, so a formally empty shell has one too.", "Energies are from the Fermi level, and states are counted down to −12 eV, or −17 for Ba 5p, Bi 6s and Bi 6p. A shell may have gaps between its marks, so its centre is a mean and needn't be a level. Weight in a distant band can pull a mark far out, and the centre too.", "Densities of states are of both spins, and are converged to about 5%, except beside narrow peaks and in dips. Those at the Fermi level are averaged over about 0.1 eV, so beside a steep edge they take in its tail.", "The rest of the states lies in shells that aren't named, such as most elements' outer s, or in no orbital, as between the atoms. Most metals' empty p shells aren't projected on, so their neighbours' counts and shares take in part of that weight.", "The empty d shell of Ba is projected on for the shares, and not for the counts.", "The d shell of Ba is wide enough to take in part of the neighbours' states, so its weight at the Fermi level can be too high.", "These states are calculated without spin–orbit coupling, which would split Au 5d, Ba 5p and Bi 6p."], "structure": {"cell": {"a": 4.95, "c": 11.722}, "sites": [["Ba", "2g", 0, 0.5, 0.2345], ["Ag", "1a", 0, 0, 0], ["Ag", "2g", 0, 0.5, 0.6342], ["Au", "1b", 0.5, 0.5, 0], ["Bi", "1c", 0.5, 0.5, 0.5], ["Bi", "1d", 0, 0, 0.5], ["Bi", "2g", 0, 0.5, 0.8717]], "relaxed_in": "r²SCAN+rVV10", "starting_structure": "a calculated one from the Alexandria database"}, "values": {"filled_shells": {"Ba 5p": {"electrons_per_atom": 6.0, "centre_eV": -14.01, "lower_mark_eV": -14.1, "upper_mark_eV": -13.7}, "Ag 4d": {"electrons_per_atom": 9.8, "centre_eV": -4.98, "lower_mark_eV": -5.5, "upper_mark_eV": -4.0}, "Au 5d": {"electrons_per_atom": 9.8, "centre_eV": -4.36, "lower_mark_eV": -5.1, "upper_mark_eV": -3.0}, "Bi 6s": {"electrons_per_atom": 1.9, "centre_eV": -11.04, "lower_mark_eV": -12.0, "upper_mark_eV": -6.1}, "Bi 6p": {"electrons_per_atom": 4.0, "centre_eV": -2.64, "lower_mark_eV": -5.5, "upper_mark_eV": -0.6}}, "states_at_the_fermi_level_per_eV_per_atom": 0.34, "mean_states_per_eV_per_atom_in_ranges_from_the_fermi_level": {"−1.5 to 0 eV": 0.49, "−0.3 to 0 eV": 0.42, "0 to 0.3 eV": 0.29, "0 to 1.5 eV": 0.23}, "shares_at_the_fermi_level_percent": {"Bi 6p": 64, "Ba 5d": 16, "Ag 4d": 7, "Au 5d": 4, "Bi 6s": 2, "the rest": 7}, "states_at_the_fermi_level_per_eV_per_atom_of_its_element": {"Ba 5d": 0.27, "Ag 4d": 0.078, "Au 5d": 0.14, "Bi 6s": 0.021, "Bi 6p": 0.54}}, "ground_state": {"method": "r²SCAN+rVV10", "program": "our DFT code", "energy_above_hull_meV_per_atom": 40, "magnetic_order": "none"}, "notes_on_the_results": {"notes": ["Within 1.5 eV of the Fermi level the density of states, per eV and atom and averaged over about 0.1 eV, is highest (0.65) at the lower end of that range. Within 1.5 eV of the Fermi level it is lowest (0.11) at +0.85 eV."]}, "run_times": {"this_property": ["Our DFT code, r²SCAN+rVV10 single point with density of states, 2 runs (10 atoms, 147 k-points, 1,014-point k-mesh for the density of states): 43 to 46 s each on 16 vCPUs (AMD EPYC).", "Of these, the runs added for the analysis of the shells (methods run: r²SCAN+rVV10) used 11 vCPU-minutes.", "Of these, the runs added for the analysis of the Fermi level (methods run: r²SCAN+rVV10) used 12 vCPU-minutes.", "A calculation may also rest on runs that weren't added for it."]}}